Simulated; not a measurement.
{"formula": "RhPt2Cu5", "space_group": "I4/mmm", "property": "orbital make-up of the electronic states", "method": {"name": "r²SCAN, with Löwdin's projections of the states", "program": "our DFT code", "known_error": "In our tests on 61 crystals, our DFT code and VASP agreed within 0.05 eV on a centre and 1 point on a share nine times in ten, but another choice of orbitals often changes a share by 10 to 60% of itself, and typically moves a centre by 0.1 eV, or by 0.3 for an early metal's d and 0.7 for a metal's p."}, "notes": ["Our DFT code projects the states on free atoms' orbitals, made orthogonal by Löwdin's method, and our own script averages over energy, so counts and shares are approximate.", "A shell's centre is the mean energy of the middle 80% of its filled states, over all its element's atoms, and its marks are the means around their 10% and 90% points. Its count includes its share of the bonds, so a formally empty shell has one too.", "Energies are from the Fermi level, and states are counted down to −12 eV. A shell may have gaps between its marks, so its centre is a mean and needn't be a level. Weight in a distant band can pull a mark far out, and the centre too.", "Densities of states are of both spins, and are converged to about 5%, except beside narrow peaks and in dips. Those at the Fermi level are averaged over about 0.1 eV, so beside a steep edge they take in its tail.", "The rest of the states lies in shells that aren't named, such as most elements' outer s, or in no orbital, as between the atoms. Most metals' empty p shells aren't projected on, so their neighbours' counts and shares take in part of that weight.", "These states are calculated without spin–orbit coupling, which would split Pt 5d."], "structure": {"cell": {"a": 5.365, "c": 7.141}, "sites": [["Rh", "2a", 0, 0, 0], ["Pt", "4c", 0, 0.5, 0], ["Cu", "2b", 0, 0, 0.5], ["Cu", "8f", 0.25, 0.25, 0.25]], "relaxed_in": "r²SCAN", "starting_structure": "a calculated one from the Alexandria database"}, "values": {"filled_shells": {"Rh 4d": {"electrons_per_atom": 8.5, "centre_eV": -2.31, "lower_mark_eV": -5.2, "upper_mark_eV": -0.3}, "Pt 5d": {"electrons_per_atom": 9.2, "centre_eV": -3.21, "lower_mark_eV": -5.4, "upper_mark_eV": -0.7}, "Cu 3d": {"electrons_per_atom": 9.7, "centre_eV": -2.58, "lower_mark_eV": -4.4, "upper_mark_eV": -1.2}}, "states_at_the_fermi_level_per_eV_per_atom": 0.81, "mean_states_per_eV_per_atom_in_ranges_from_the_fermi_level": {"−1.5 to 0 eV": 1.45, "−0.3 to 0 eV": 0.95, "0 to 0.3 eV": 0.62, "0 to 1.5 eV": 0.33}, "shares_at_the_fermi_level_percent": {"Rh 4d": 34, "Cu 3d": 25, "Pt 5d": 25, "the rest": 15}, "states_at_the_fermi_level_per_eV_per_atom_of_its_element": {"Rh 4d": 2.23, "Pt 5d": 0.82, "Cu 3d": 0.33}}, "ground_state": {"method": "r²SCAN", "program": "our DFT code", "energy_above_hull_meV_per_atom": 63, "magnetic_order": "none"}, "notes_on_the_results": {"notes": ["Within 1.5 eV of the Fermi level the density of states, per eV and atom and averaged over about 0.1 eV, is highest (2.51) at the lower end of that range. Within 1.5 eV of the Fermi level it is lowest (0.20) at +1.30 eV."]}, "run_times": {"this_property": ["Our DFT code, r²SCAN single point with density of states (8 atoms, 9×9×9 k-mesh, 17×17×17 k-mesh for the density of states): 24 s on 16 vCPUs (Intel Xeon)."]}}